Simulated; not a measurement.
{"property": "capture of carriers at a defect's level", "host": "crystalline InGaZnO₄, with Ga and Zn ordered in rows", "formula": "InGaZnO4", "space_group": "P2/m", "defect": "S on a site of O", "symbol": "S_O", "level": "(+3/+2)", "lies_on": "site 1 of O's 4 kinds (2 Ga and 2 Zn at a mean 1.99 Å in the crystal)", "series": ["Capture at the levels of S_O in crystalline InGaZnO₄, with Ga and Zn ordered in rows", "Capture at the (+3/+2) level of S_O in crystalline InGaZnO₄, with Ga and Zn ordered in rows, alone and with a neighbouring defect", "Capture at the (+3/+2) level of defects on a site of O in crystalline InGaZnO₄, with Ga and Zn ordered in rows", "Capture at the (+3/+2) level of S on an anion's site, in several hosts"], "method": "Every value is calculated by DFT, and not measured, in our plane-wave PAW DFT code. Each is under its method's name: the screened hybrid HSE06; DD-r²SCAN, which is r²SCAN with a share of 1/ε∞ = 0.247 of unscreened exact exchange; the middle-range hybrid HISS; or plain r²SCAN, whose gap is too narrow. The cell has 168 sites, on r²SCAN's lattice, with one mean-value k-point and smooth cutoffs centred on 510 eV (HSE06 and HISS) and 540 eV (DD-r²SCAN and r²SCAN). Each charge's start came from a search of many sites, shapes and spins in r²SCAN and HSE06. HSE06 relaxed those starts. To find two states that a downhill path joins, one charge's structure is then given the other charge and relaxed. Each method relaxed both states at those spins, and followed each along the line through the minima, with closed shells kept unpolarised. Lower electronic states were searched for at both minima's structures, and not at the other points. The points take a looser SCF tolerance than the default, which moved a test's energy by under 0.2 meV. Where the carrier leaves its orbital on the defect, the difference of the two curves is extended as a straight line. Levels have Kumagai and Oba's correction (Phys. Rev. B 89, 195205), and count from that method's own band edges. The ions beyond the cell are added, as a second vibration that a point charge displaces, to the relaxation energies, Huang–Rhys factors, light, barriers and cross-sections. Cross-sections follow Alkauskas, Yan and Van de Walle (Phys. Rev. B 90, 075202), on each method's anharmonic curves. All take HSE06's electron–phonon coupling with the bands within 26 meV of the edge, uncorrected for the cell's charge, and a point charge's Sommerfeld factor at HSE06's harmonic mean mass. That analysis is by our own code. There is no spin–orbit coupling, dispersion term, vibrational entropy or narrowing of the gap by vibrations.", "lab_check": {"result": "This kind missed most of the marks that were set before it was compared with measurements. Only its levels passed. The figures are HSE06's, mostly for Si, Ge and GaN, and no gate oxide or silicon nitride was checked.", "levels": "Passed in HSE06 and DD-r²SCAN, and missed in the other two. 55 of 57 were found, and missed by 0.13 eV on average (10% of the gap), and by up to 0.67. DD-r²SCAN's missed by 0.13, HISS's by 0.18 and r²SCAN's by 0.28. Differences within a host missed by 0.14 eV, which is 90% of their mean size, though those over 0.2 eV had the right sign in 93% of pairs. The only three in oxides (Ga₂O₃ and ZnO) were all about 0.4 eV too shallow (34 to 71% of their depth). HSE06's gaps of GaN and AlN are 8% too narrow, and the other hybrids' 5 to 16% too wide. Oxides' gaps may be further off.", "relaxation_energies": "Missed. 20 were too large by 0.17 eV on average (53% of the measured mean), as an offset and not a factor, and the other hybrids' were larger still. In GaN about 0.07 eV of that comes from how the measured ones are defined. Changes within a host were good to 28%, and those over 0.1 eV had the right sign in 96% of pairs. Ten phonon energies were 37% too low, largely as they leave out the ions beyond the cell.", "light": "Missed. All 16 energies were too low, by 0.45 eV on average (17%; DD-r²SCAN's missed by 12% and HISS's by 11%) and by up to 1.3 in ZnO, though changes over 0.2 eV within a host all had the right sign. Ten widths in GaN were within 11% on average, but their order was unreliable.", "cross_sections": "Missed badly. 30 of 44 got a value. The 16 that release under three times their relaxation energy were off by a median factor of 10, and by up to 10⁵. The other 14 were off by a median factor of about 6,000, and by up to 10¹⁰ or more, nearly all too low, as were all 7 at attractive centres.", "barriers": "Missed. The cross-sections' own had a value for only 11, which missed by 0.02 eV on average, or as much as their size. Of the 16 classical barriers on the curves, 8 were under 0.1 eV, and the rest were 0.12 to 2.3 eV. So a high barrier or a small cross-section here doesn't show that the real capture is slow."}, "known_error": "A random sample, of 69 levels of 25 defects, was repeated in HSE06 in a cell about twice as large, at one k-point. In gaps over 2 eV the levels moved by 0.3% of the gap on average, the relaxation energies by 1.5% of their mean and the barriers by 5% of theirs. In narrower gaps those were 1.3%, 7% and 27%, the last mostly in a few cases. Cross-sections typically moved under twofold, but at worst by over 10⁵ (in Ge). By the later, fuller set of those repeats, about one in nine distances between the minima, and one in seven Huang–Rhys factors, moved by 10% or more. Searching 26 crossings in all coordinates changed their barriers by about 20% of their mean, and lowered 5 by over 0.1 eV. In a small cell, VASP's HSE06 repeated 172 sums of the two relaxation energies to 0.3% of their mean in the wider gaps, and to 0.5% in the narrower. In one more it ended in another electronic state, and was 55% higher. A barrier that rests on an extended curve is rough. Searching 47 defects again, with three times the random moves, found a state that was over 0.1 eV lower at 5 of their 154 stable charges (3%), all in oxides.", "definitions": "Q is the mass-weighted distance along the straight line from the higher charge's minimum (x = 0) to the lower's (x = 1). A charge's relaxation energy is its energy at the other's structure above its own minimum. Its phonon energy is from the cell's curvature along Q about that minimum, and its Huang–Rhys factor counts the phonons in its relaxation. A barrier on the curves is the least classical energy at which the two states meet, with the carrier at its band's edge. Tunnelling or a crossing off the line can make a real activation energy far lower, and a repulsive centre's field adds to it. Marcus's is (released − λ)²/4λ, for the mean relaxation energy λ, where the two are within twofold. A capture is inverted if it releases more than the final charge's relaxation energy. Light's energies are vertical ones, between the level and that band's edge. They're given where they lie in the gap and both charges keep the carrier on the defect, and don't show that it glows. A width is at half height, for a Gaussian. It takes one vibration along the line for all those in the cell, and so is narrower than they would give wherever soft and stiff ones both take part. A cross-section is for direct capture by many phonons alone, into one final structure, and is the coefficient over √(3kT/m), with the density-of-states mass. It leaves out capture through excited or hydrogen-like states, other vibrations, Auger capture and light, so a real one can be far larger. The carrier is taken to be in its band, though many oxides trap holes by themselves. A host's atom between the sites, with an empty site beside it, has sometimes just swung aside by about 1 Å, with its bonds whole. A small v is a vacancy.", "notes_with_values_in_HSE06_unless_they_name_another_method": ["Some of these results are doubtful; see the notes after them."], "band_gap_eV": {"HSE06": 3.02, "DD-r²SCAN": 4.08, "HISS": 4.04, "r²SCAN": 1.79}, "level_above_valence_band_eV": {"HSE06": 0.14, "DD-r²SCAN": 0.65, "HISS": 0.52, "r²SCAN": -0.55}, "distance_between_the_minima_u½Å": {"HSE06": 4.86, "DD-r²SCAN": 4.92, "HISS": 4.73, "r²SCAN": 4.16}, "longest_move_of_an_atom_Å": {"HSE06": 0.38, "DD-r²SCAN": 0.38, "HISS": 0.37, "r²SCAN": 0.36}, "part_of_each_relaxation_energy_from_ions_beyond_the_cell_eV": 0.26, "states": [{"charge": 3, "net_spin_μB": 1, "structure_in_HSE06": "One S lies 0.98 Å from a 4-fold site of O, with 1 O at 1.57 Å, 2 Zn at 2.27 to 2.41 Å and 1 Ga at 2.42 Å. Of the host's other atoms, these have drawn together: In–O from 3.38 to 2.37 Å. Of the host's other atoms, these have drawn apart: Zn–O from 1.98 to 2.59 Å.", "relaxation_is_a_rough_one_from_an_extended_curve_in": "r²SCAN", "relaxation_energy_eV": {"HSE06": 0.83, "DD-r²SCAN": 0.93, "HISS": 1.0, "r²SCAN": 0.64}, "phonon_energy_meV": {"HSE06": 18, "DD-r²SCAN": 19, "HISS": 20, "r²SCAN": 15}, "Huang_Rhys_factor": {"HSE06": 35.0, "DD-r²SCAN": 38.0, "HISS": 40.0, "r²SCAN": 30.0}}, {"charge": 2, "net_spin_μB": 0, "structure_in_HSE06": "One S lies 0.84 Å from a 4-fold site of O, with 1 O at 1.64 Å, 2 Zn at 2.21 to 2.32 Å and 1 Ga at 2.32 Å.", "relaxation_energy_eV": {"HSE06": 1.08, "DD-r²SCAN": 1.13, "HISS": 1.15, "r²SCAN": 0.76}, "phonon_energy_meV": {"HSE06": 19, "DD-r²SCAN": 19, "HISS": 20, "r²SCAN": 18}, "Huang_Rhys_factor": {"HSE06": 47.0, "DD-r²SCAN": 49.0, "HISS": 49.0, "r²SCAN": 31.0}}], "electron_capture": {"reaction": "S_O(+3) + e⁻ → S_O(+2)", "centre": "attractive", "energy_released_eV": {"HSE06": 2.88, "DD-r²SCAN": 3.44, "HISS": 3.52, "r²SCAN": 2.34}, "Marcus's_barrier_eV": {"HSE06": 0.97, "DD-r²SCAN": 1.41, "HISS": 1.39, "r²SCAN": 0.97}, "emitted_light_eV": {"HSE06": 1.8, "DD-r²SCAN": 2.31, "HISS": 2.37, "r²SCAN": 1.59}, "its_width_at_0_K_eV": {"HSE06": 0.42, "DD-r²SCAN": 0.43, "HISS": 0.43, "r²SCAN": 0.39}, "doubts_on_the_cross_section": "An attractive centre often captures much faster through its hydrogen-like states.", "direct_multiphonon_cross_section_at_300_K_cm²": {"HSE06": "under 1e-24", "DD-r²SCAN": "under 1e-24", "HISS": "under 1e-24", "r²SCAN": 1.2e-24}, "in_HSE06": {"coupling_eV_per_u½Å": 0.0015, "coupling_taken_at": "S_O(+2)", "Sommerfeld_factor_at_300_K": 21.0}}, "hole_capture": {"reaction": "S_O(+2) + h⁺ → S_O(+3)", "centre": "repulsive", "energy_released_eV": {"HSE06": 0.14, "DD-r²SCAN": 0.65, "HISS": 0.52, "r²SCAN": -0.55}, "barrier_on_the_curves_eV": {"DD-r²SCAN": 0.03, "HISS": 0.07}, "Marcus's_barrier_eV": {"HSE06": 0.17, "DD-r²SCAN": 0.04, "HISS": 0.07, "r²SCAN": 0.56}, "absorbed_light_that_frees_the_carrier_eV": {"HSE06": 1.22, "DD-r²SCAN": 1.78, "HISS": 1.68, "r²SCAN": 0.2}, "doubts_on_the_cross_section": "In r²SCAN the curves cross close to the minimum at which the coupling was taken, where a coupling that is linear in the move vanishes, so the cross-section may be off tenfold or more, mostly by being too small. A point charge overstates the repulsion of so heavy or weakly screened a carrier.", "direct_multiphonon_cross_section_at_300_K_cm²": {"HSE06": 3.2e-24, "DD-r²SCAN": 1.7e-21, "HISS": 2.8e-22, "r²SCAN": "under 1e-24"}, "its_range_among_the_hybrids_in_decades": 2.7, "in_HSE06": {"coupling_eV_per_u½Å": 0.006, "coupling_taken_at": "S_O(+3)", "Sommerfeld_factor_at_300_K": 1.3e-06, "coefficient_at_300_K_cm³_per_s": 2.6e-17, "cross_section_cm²": {"150 K": "under 1e-24", "450 K": 1.4e-22}, "its_activation_energy_near_300_K_eV": 0.27}}, "agreement_between_methods": {"the_level_lies": {"in the gap's lower half": "HSE06, DD-r²SCAN and HISS", "outside the gap": "r²SCAN"}, "the_lower_barrier_on_the_curves_is": {"the hole's": "HSE06, DD-r²SCAN, HISS and r²SCAN"}, "the_electron's_capture_is": {"inverted": "HSE06, DD-r²SCAN, HISS and r²SCAN"}, "the_hole's_capture_is": {"not inverted": "HSE06, DD-r²SCAN, HISS and r²SCAN"}, "range_of_λ_among_the_hybrids_as_percent_of_its_mean": 12}, "atoms_in_HSE06": {"orbital_that_takes_the_carrier": "By Löwdin's projections at x = 0.5 and one k-point, which can make like atoms differ, it has 40% on S1 (mostly p), 19% on O2 (mostly p) and 13% on O1 (mostly p), and 2% on the half of the atoms that is furthest from the defect.", "bonds_and_near_distances_that_change_most_Å_from_+3_to_+2": ["In1–O5 2.374 → 2.982", "Ga2–O5 2.726 → 2.196", "S1–O2 2.55 → 2.88", "Zn2–O4 2.258 → 2.480", "In1–O3 2.522 → 2.362", "In1–O2 2.387 → 2.233", "Ga1–S1 2.416 → 2.315"], "columns": "atom | place at x = 0, in Å from the defect's middle | move to x = 1, in Å | moments at x = 0 and 1, in μB | Bader charges likewise", "nearest_atoms": ["S1 | 0.00 0.00 0.00 | 0.01 0.06 0.16 | 0.39 0.00 | 0.47 0.04", "O1 | -0.69 0.52 -1.31 | -0.02 -0.01 0.06 | 0.13 0.00 | -1.27 -1.26", "Zn1 | -1.74 1.07 0.99 | 0.01 0.04 0.04 | 0.05 0.00 | 1.27 1.26", "Zn2 | 0.39 -2.34 0.44 | -0.01 0.12 -0.15 | 0.04 0.00 | 1.31 1.28", "Ga1 | 2.19 0.96 0.37 | -0.05 -0.01 0.01 | 0.01 0.00 | 1.90 1.89", "O2 | 0.43 -2.00 -1.53 | 0.01 -0.12 -0.15 | 0.22 0.00 | -1.20 -1.30", "O3 | 2.19 0.91 -1.52 | -0.01 -0.03 -0.01 | 0.00 0.00 | -1.32 -1.33", "In1 | 0.50 -0.16 -3.06 | 0.03 -0.04 0.23 | 0.01 0.00 | 1.99 1.98", "O4 | 0.46 -1.87 2.65 | 0.00 0.02 0.10 | 0.01 0.00 | -1.32 -1.33", "O5 | 0.35 -0.17 -5.43 | 0.00 0.02 -0.38 | 0.00 0.00 | -1.34 -1.35", "Ga2 | 0.36 -0.13 -8.15 | -0.01 0.00 0.15 | 0.00 0.00 | 1.97 1.99"]}, "curves_in_HSE06": {"columns": "x | Q in u½Å | the cell's energy in eV above its own minimum, of S_O(+3) | of S_O(+2). Brackets mark a point that the curve leaves out, as one charge's electrons are changing their state there or before it, and a dash one that wasn't obtained.", "points": ["-1.03 | -5.02 | 2.695 | 5.368", "-0.85 | -4.14 | 1.481 | 3.843", "-0.64 | -3.10 | 0.658 | 2.621", "-0.44 | -2.13 | 0.257 | 1.849", "0.00 | 0.00 | 0.000 | 0.815", "0.25 | 1.22 | 0.049 | 0.460", "0.50 | 2.43 | 0.171 | 0.212", "0.75 | 3.65 | 0.347 | 0.057", "1.00 | 4.86 | 0.569 | 0.000", "1.40 | 6.81 | (0.870) | 0.197", "1.67 | 8.14 | – | 0.668", "1.91 | 9.29 | – | 1.480", "2.12 | 10.29 | – | 2.694"]}, "host_crystal": {"primitive_cell_Å": ["6.6346 0.0248 0.0275", "-1.6479 2.8543 0.0000", "1.6985 0.9806 8.6074"], "supercell_matrix": [[-2, -3, 1], [0, 3, -1], [-1, -3, -1]], "nearest_image_Å": 13.2, "means_over_directions_in_r²SCAN": {"optical_permittivity": 4.05, "static_permittivity": 11.9, "mean_longitudinal_optical_phonon_meV": 70}, "masses_of_one_band_and_valley_in_HSE06": {"electron": {"density_of_states": 0.25, "harmonic_mean": 0.25}, "hole": {"density_of_states": 2.1, "harmonic_mean": 1.7}}}, "notes_on_the_results": {"notes_with_values_in_HSE06_unless_they_name_another_method": ["This S_O(+3) lies 0.05 eV above the lowest that was found at that charge, which lies on site 4 of O's 4 kinds (3 In and 1 Zn at a mean 2.12 Å in the crystal). The level between the two charges' lowest states, which needs a change of site, is at 0.20 eV from the valence band's edge.", "S_O(+3) is never the lowest charge (a negative U), by at least 1.02 eV: +6 and 0 are equal at 1.10 eV from the valence band's edge, though their lowest states and its own aren't all on one kind of site.", "S_O(+2) is never the lowest charge (a negative U), by at least 0.12 eV: +6 and 0 are equal at 1.10 eV from the valence band's edge, though their lowest states and its own aren't all on one kind of site.", "When the lowest S_O(+3) was given an electron, it relaxed to a state 0.23 eV above the lowest S_O(+2), which lies on site 1 of O's 4 kinds (2 Ga and 2 Zn at a mean 1.99 Å in the crystal).", "In HSE06, DD-r²SCAN, HISS and r²SCAN the charge correction of S_O(+3) is large or fits poorly, so the level is less sure.", "In r²SCAN the level lies outside the gap, so one of the two charges would give up its carrier to a band."]}, "run_times": ["HSE06 relaxation and search for lower electronic states in our DFT code, 4 runs (168 atoms): 19 to 37 s each on one H200.", "HSE06 in our DFT code: both charges' relaxations, the points of both curves, and the searches for lower electronic states (168 atoms): 175 s on one H200.", "HSE06 relaxation of the perfect supercell, and band edges in the primitive cell, in our DFT code (168 atoms): 20 s on one H200.", "HSE06 electron–phonon couplings with the band edges in our DFT code (168 atoms): 137 s on one H200.", "DD-r²SCAN in our DFT code: both charges' relaxations, the points of both curves, and the searches for lower electronic states (168 atoms): 265 s on one H100.", "DD-r²SCAN relaxation of the perfect supercell, and band edges in the primitive cell, in our DFT code (168 atoms): 27 s on one H200.", "HISS in our DFT code: both charges' relaxations, the points of both curves, and the searches for lower electronic states (168 atoms): 242 s on one H200.", "HISS relaxation of the perfect supercell, and band edges in the primitive cell, in our DFT code (168 atoms): 41 s on one H200.", "r²SCAN in our DFT code: both charges' relaxations, the points of both curves, and the searches for lower electronic states (168 atoms): 762 s on 32 vCPUs (Intel Xeon).", "r²SCAN relaxation of the perfect supercell, and band edges in the primitive cell, in our DFT code (168 atoms): 18 s on 32 vCPUs (AMD EPYC)."]}